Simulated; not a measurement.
{"formula": "Ba2MnO4", "space_group": "Pnma", "property": "band gap and magnetic moments under pressure", "method": {"name": "r²SCAN+U (U = 1.7 eV on Mn), from cells of slightly less and more volume with the shape and atoms relaxed, at 0 K", "program": "dft", "known_error": "In our tests of r²SCAN on nine mostly stiff crystals without moments, the gap's dE/d ln V was on average 1.0 eV from the measured one and its dE/dP 7 meV per GPa, though a soft crystal's error per GPa can be many times that, and those tests say nothing of a magnet's slopes."}, "notes": ["The remaining notes are on the crystal's structure and ground state.", "In our tests on oxides, the gap in r²SCAN with a U missed measured ones by 0.5 eV on average, and was about as often too wide as too narrow.", "r²SCAN+U can choose the wrong magnetic order, or give one to a crystal that really has none."], "caution": "Some of these results are doubtful; see the notes after them.", "structure": {"cell": {"a": 7.669, "b": 5.786, "c": 10.491}, "sites": [["Ba", "4c", 0.0004, 0.25, 0.1977], ["Ba", "4c", 0.3585, 0.25, 0.9172], ["Mn", "4c", 0.288, 0.25, 0.5754], ["O", "4c", 0.0169, 0.25, 0.8919], ["O", "4c", 0.1755, 0.25, 0.4212], ["O", "8d", 0.2011, 0, 0.6418]], "relaxed_in": "r²SCAN+U (U = 1.7 eV on Mn)", "starting_structure": "a guess, made by putting other elements into another crystal's structure, and relaxing or resizing it with learned potentials"}, "values": {"gap_slope_with_pressure_meV_per_GPa": 2.8, "gap_slope_with_log_volume_eV": -0.19, "least_direct_gap_slope_with_log_volume_eV": -0.19, "log_moment_slope_with_log_volume": 0.13, "hydrostatic_bulk_modulus_GPa": 68.6}, "ground_state": {"method": "r²SCAN+U", "program": "dft", "energy_above_hull_meV_per_atom": 89, "band_gap_eV": 1.08, "magnetic_order": "antiferromagnetic"}, "notes_on_the_results": {"notes": ["With 2% less and more volume (steps of 0.02 in ln V), and the shape and atoms relaxed, in the same magnetic order, the pressure changes by +1.45 and −1.29 GPa, which is a bulk modulus of 68.6 GPa. Each 1% of volume changes a by 0.15%, b by 0.28% and c by 0.58%.", "The r²SCAN+U gap changes by +3 meV when squeezed and by −5 meV when stretched, so dE/d ln V is −0.19 eV and dE/dP is 2.8 meV per GPa.", "The gap stays direct, so the least direct gap has nearly the same slope.", "The integral of the spin density's size, which is 0.47 μB per atom, changes by −0.26% when squeezed and by +0.27% when stretched, so d ln m/d ln V is 0.13.", "A slope of under 1 eV in the volume is within the method's error, so even its sign is unsure.", "The remaining notes are on the crystal's structure and ground state.", "The crystal's relaxation moved far from the starting structure.", "The crystal's relaxation began in space group P2_1/c with 28 atoms in the primitive cell, and ended within 0.03 Å of the higher symmetry of space group Pnma.", "Another structure of this formula, one from the Materials Project in space group I4/mmm, lies 62 meV per atom below the crystal."]}, "run_times": {"this_property": ["r²SCAN+U relaxation in a fixed cell, 9 runs (28 atoms, 90 k-points, spin-polarised): from 2.3 min (2 steps) to 8.0 min (9 steps) on 16 vCPUs (Intel Xeon), summing to 38 min.", "r²SCAN+U single point with band energies, 3 runs (28 atoms, 90 k-points, bands at 30 k-points, spin-polarised): 67 to 99 s each on 16 vCPUs (Intel Xeon), summing to 4.2 min.", "Together these used 11 vCPU-hours."]}}